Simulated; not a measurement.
{"formula": "SiC6N4H8F6", "space_group": "Cmmm", "property": "Bader charges", "method": {"name": "r²SCAN+rVV10, with Bader's analysis of the density", "program": "our DFT code", "known_error": "In our tests on over 100 crystals, our DFT code's and VASP's mean charges of an element differed by 0.01 e in the median, and by about 0.3 e at most, in perchlorates, where our DFT code's match a calculation with all the electrons."}, "notes": ["Sites are numbered by element in the order of the structure's list, and are given only where an element's atoms differ by 0.05 e or more.", "A Bader charge is not an oxidation state: in a salt it's usually smaller, and in an alloy it also counts how the atoms share the space.", "Our own script averages the atoms' charges, and gives any maximum of the density on a bond between two like atoms of a non-metal or metalloid to those atoms.", "The remaining notes are on the crystal's structure and ground state.", "In a crystal of molecules, the gap in r²SCAN+rVV10 was typically 35 to 45% narrower than by G₀W₀ in our tests."], "values": {"mean_charges_e": {"Si": 3.41, "C": 0.34, "N": -0.86, "H": 0.4, "F": -0.87}, "charges_of_unlike_sites_e": {"C1": 0.06, "C2": 0.48, "H1": 0.58, "H2": 0.22}, "mean_basin_volumes_Å3": {"Si": 2.3, "C": 10.0, "N": 11.8, "H": 3.2, "F": 15.0}}, "structure": {"cell": {"a": 6.262, "b": 10.718, "c": 6.721}, "sites": [["Si", "2a", 0, 0, 0], ["C", "4j", 0, 0.4326, 0.5], ["C", "8n", 0, 0.3538, 0.3343], ["N", "8n", 0, 0.2366, 0.4003], ["H", "8n", 0, 0.1537, 0.3231], ["H", "8n", 0, 0.3746, 0.1775], ["F", "4g", 0.2673, 0, 0], ["F", "4i", 0, 0.1571, 0], ["F", "4k", 0, 0, 0.2586]], "relaxed_in": "r²SCAN+rVV10", "starting_structure": "a measured one from the Crystallography Open Database"}, "ground_state": {"method": "r²SCAN+rVV10", "program": "our DFT code", "energy_above_hull_meV_per_atom": 196, "magnetic_order": "none"}, "run_times": {"this_property": ["Our DFT code, r²SCAN+rVV10 single point with Bader charges (25 atoms, 180 k-points): 8 s on 16 vCPUs (AMD EPYC)."]}}